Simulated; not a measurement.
{"formula": "Ni7InSb2", "space_group": "I4/mmm", "property": "plasma frequency and Fermi velocity", "method": {"name": "r²SCAN", "program": "The DFT code and BoltzTraP2 26.3.1", "known_error": "In our tests on 28 metals, its plasma frequencies missed the measured ones by 13% in the median and were mostly too high, most of all in the magnets Fe and FeSn, at 1.7 and 2.6 times the measured."}, "notes": ["BoltzTraP2 interpolated the bands from 975 irreducible k-points. The sums over the Fermi surface are at 300 K, without spin–orbit coupling. The plasma frequency is Drude's, unscreened. All electrons are taken to have one mean free path λ, which isn't calculated. Correlations that make electrons heavier are left out."], "structure": {"cell": {"a": 3.688, "c": 21.194}, "sites": [["Ni", "2a", 0, 0, 0], ["Ni", "4d", 0, 0.5, 0.25], ["Ni", "8g", 0, 0.5, 0.0869], ["In", "2b", 0, 0, 0.5], ["Sb", "4e", 0, 0, 0.168]], "relaxed_in": "r²SCAN", "starting_structure": "a calculated one from the Alexandria database"}, "values": {"plasma_frequency_eV": 4.13, "rms_fermi_velocity_1e5_m_per_s": 4.39, "resistivity_times_mean_free_path_1e-16_ohm_m2": 14.2, "lowest_plasma_frequency_eV": 3.84, "highest_plasma_frequency_eV": 4.66, "resistivity_times_mean_free_path_along_best_axis_1e-16_ohm_m2": 11.5, "resistivity_times_mean_free_path_along_worst_axis_1e-16_ohm_m2": 16.0}, "ground_state": {"method": "r²SCAN", "program": "dft", "energy_above_hull_meV_per_atom": 116, "magnetic_order": "none"}, "notes_on_the_results": {"notes": ["The plasma frequency is 3.84 eV in the ab plane and 4.66 along c, with a root mean square of 4.13. On their own k-mesh, these sums have 0.49 states per eV and atom at the Fermi level.", "The resistivity times λ is 16.0 × 10⁻¹⁶ Ω m² in the ab plane and 11.5 along c, with a harmonic mean of 14.2."]}, "run_times": {"this_property": ["r²SCAN single point with band energies (10 atoms, 324 k-points, bands at 72 k-points): 29 s on 4 vCPUs (Intel Xeon).", "r²SCAN single point with band energies, 6 runs (10 atoms, 324 k-points): from 14 s (bands at 157 k-points) to 54 s (bands at 975 k-points) on 16 vCPUs (Intel Xeon), summing to 2.7 min.", "BoltzTraP2, band interpolation and Boltzmann transport, 4 runs (10 atoms, 9 bands): from 5 s (72 irreducible k-points) to 12 s (975 irreducible k-points) on 4 vCPUs (AMD EPYC), summing to 29 s.", "Together these used 47 vCPU-minutes."]}}